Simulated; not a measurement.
{"formula": "Ba3NpO6", "space_group": "C2/m", "property": "relaxed structure and formation energy", "method": {"name": "r²SCAN+U (U = 1 eV on Np)", "program": "dft", "known_error": "On 18 oxides and halides of Np and Pu in our tests, each left out of the fit of its elements' energies, it missed measured formation enthalpies by 0.04 eV per atom on average, but, partly against estimated enthalpies, it put some halides 0.05 to 0.27 too low."}, "notes": ["A learned potential took the relaxation's first steps, and DFT finished it. No distortion of lower symmetry was looked for, except any that an order of spins or orbitals brings, so the crystal may be unstable against one.", "The values with spin–orbit coupling rest on a further run, with no atom moved and the spins started along c. All the others leave it out.", "The hull is built from a list of measured and predicted phases of these elements, in the same method. Most of those were relaxed by a learned potential and then loosely by DFT, which in a few left the potential's cell as it was.", "The energies of the metals with a U, and of O₂, F₂ and Cl₂, each have a shift that is fitted to measured formation enthalpies.", "A label such as Ba1 counts that element's sites, in the structure's order.", "The formation energy is relative to bcc Ba, Np's fitted energy and O₂'s fitted energy.", "The moments on neptunium are the spins alone, without the orbital moment, which opposes the spin and is usually as large or larger. The real moments on neptunium, and their order, may be quite different, or they may vanish.", "Neptunium has no stable isotope, so this crystal is radioactive.", "Its gap is called direct or indirect in the zone of the magnetic cell, which is twice as large as the crystal's primitive cell and folds its bands.", "The formation energy isn't corrected for spin–orbit coupling.", "In our tests on NpO₂ and PuO₂, the gap in r²SCAN+U was 0.9 to 1.4 eV too narrow (against the measured gaps in McCleskey et al., J. Appl. Phys. 113, 013515, 2013).", "With spin–orbit coupling a gap in r²SCAN+U is usually too narrow, so it needn't be nearer the real one than the gap without.", "r²SCAN+U can choose the wrong magnetic order, or give one to a crystal that really has none."], "caution": "Some of these results are doubtful; see the notes after them.", "structure": {"cell": {"a": 10.888, "b": 6.306, "c": 6.451, "beta": 123.92}, "sites": [["Ba", "2a", 0, 0, 0], ["Ba", "4i", 0.2458, 0, 0.7265], ["Np", "2d", 0, 0.5, 0.5], ["O", "4i", 0.2884, 0, 0.1768], ["O", "8j", 0.067, 0.2708, 0.3514]], "relaxed_in": "r²SCAN+U (U = 1 eV on Np)", "before_relaxation": {"source": "a calculated one from the Alexandria database", "space_group": "C2/m", "cell": {"a": 11.005, "b": 6.392, "c": 6.5, "beta": 123.81}, "sites": [["Ba", "2a", 0, 0, 0], ["Ba", "4i", 0.2458, 0, 0.7242], ["Np", "2d", 0, 0.5, 0.5], ["O", "4i", 0.2898, 0, 0.1773], ["O", "8j", 0.0671, 0.2721, 0.3519]]}}, "values": {"formation_energy_eV_per_atom": -3.18, "energy_above_hull_meV_per_atom": 10, "band_gap_eV": 3.02, "gap_is_direct": false, "least_direct_gap_eV": 3.05, "density_g_per_cm3": 6.73, "volume_Å3_per_atom": 18.38, "magnetic_order": "antiferromagnetic", "kind_of_order_is_decided_in_this_method": true, "net_moment_μB_per_formula_unit": 0.0, "band_gap_with_spin_orbit_eV": 2.56, "dimensions_of_bonding": 3, "is_polar": false, "nearest_neighbours_Å": {"Np–O": 2.07, "Ba–O": 2.6}, "neighbours": {"Ba1": "6 O (4 at 2.60 and 2 at 2.68 Å) [BaO₆ octahedron, angles 82 to 98°]", "Ba2": "7 O (5 at 2.67 to 2.76 and 2 at 3.28 Å) [2 more O at 3.59 Å]", "Np": "6 O (2 at 2.07 and 4 at 2.08 Å) [NpO₆ octahedron]", "O1": "1 Np at 2.07 Å and 4 Ba (1 at 2.67, 1 at 2.68 and 2 at 3.28 Å)", "O2": "1 Np at 2.08 Å and 3 Ba (1 at 2.60, 1 at 2.70 and 1 at 2.76 Å)"}, "shortest_distances_of_other_pairs_Å": {"Ba–Np": 3.78, "Ba–Ba": 3.89}, "lowest_mixture_of_other_formulas": [{"formula": "Ba2NpO5", "space_group": "C2/c", "share_of_atoms": 0.8, "formation_energy_eV_per_atom": -3.226, "structure_is_from": "Alexandria"}, {"formula": "BaO", "space_group": "Fm-3m", "share_of_atoms": 0.2, "formation_energy_eV_per_atom": -2.833, "structure_is_from": "the Materials Project"}], "energy_above_that_mixture_meV_per_atom": -33}, "measured": ["Measured on Ba3NpO6 (phase not stated): formation enthalpy -3085.6 kJ/mol, or -3.198 eV/atom (single crystal, 298 K).", "Measured on Ba3NpO6 (phase not stated): formation enthalpy -3085.6 kJ/mol (single crystal, 298 K)."], "notes_on_the_results": {"notes": ["The lowest orders that were compared lie within 1 meV per magnetic atom of each other, so in this method the crystal would order only below about 10 K, if at all, unless other pairs of spins couple more strongly.", "Through its 6 O, Ba1 shares edges with 6 Ba, and corners with 2 Ba (Ba–O–Ba 95°) and 6 Np. Through its 7 O, Ba2 shares edges with 7 Ba and 3 Np, and corners with 3 Ba and 1 Np. Through its 6 O, Np shares edges with 6 Ba, and corners with 8 Ba.", "The crystal lies 10 meV per atom above another structure of this formula, one from our own calculations in space group P2_1/c. That structure has a formation energy of −3.190 eV per atom and 18.3 Å³ per atom, and is listed with 20 atoms in its primitive cell. On its own mesh of k-points, that structure's gap is 3.1 eV in r²SCAN+U (a full calculation may find another magnetic order, and a gap that differs by about 1 eV).", "The relaxed crystal is itself among the listed phases, one from Alexandria.", "Occupations of the f shells' natural orbitals, out of 1 for each spin, with U = 1 eV on Np: Np, majority 1.00, 0.38, 0.37, 0.36, 0.13 × 2, 0.12 and minority 0.27 × 2, 0.26, 0.13, 0.12 × 2, 0.00. These 5f orbitals are found without spin–orbit coupling, which would mix them, so the real states are combinations of them.", "The electrons with a U may settle in several states, and this is the lowest that a search found in this cell."]}, "run_times": {"relaxation_and_ground_state": ["The learned potential PET-OMat, first guess at the structure, which DFT may not use (10 atoms): 9 s on 4 vCPUs (AMD EPYC).", "r²SCAN+U single point, 12 runs: from 8 s (10 atoms, 36 k-points, light settings) to 54 s (20 atoms, 18 k-points, spin-polarised, light settings) on 4 vCPUs (Intel Xeon), summing to 6.9 min.", "r²SCAN+U single point, 5 runs (spin-polarised): from 11 s (20 atoms, 24 k-points, light settings) to 50 s (20 atoms, 108 k-points) on 16 vCPUs, summing to 1.8 min.", "r²SCAN+U search for the lowest filling of the orbitals, 2 runs (spin-polarised, light settings): 41 s (20 atoms, 12 k-points) and 97 s (10 atoms, 16 k-points) on 4 vCPUs (Intel Xeon).", "r²SCAN+U relaxation (10 atoms, 48 k-points, spin-polarised, 6 steps): 41 s on 16 vCPUs (Intel Xeon).", "r²SCAN+U single point with band energies, 4 runs (20 atoms, spin-polarised): from 15 s (18 k-points, bands at 12 k-points) to 79 s (108 k-points, bands at 133 k-points) on 16 vCPUs, summing to 3.0 min.", "r²SCAN+U+SOC single point with band energies, 2 runs (20 atoms, 18 k-points): 92 s (bands at 12 k-points) and 11 min (with a search for the band edges over many further k-points) on 16 vCPUs (AMD EPYC).", "Together these used 5.5 vCPU-hours."]}}